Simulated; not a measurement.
{"formula": "BaPd12Si6", "space_group": "R-3m", "property": "Bader charges", "method": {"name": "r²SCAN, with Bader's analysis of the density", "program": "our DFT code", "known_error": "In our tests on over 100 crystals, our DFT code's and VASP's mean charges of an element differed by 0.01 e in the median, and by about 0.3 e at most, in perchlorates, where our DFT code's match a calculation with all the electrons."}, "notes": ["Sites are numbered by element in the order of the structure's list, and are given only where an element's atoms differ by 0.05 e or more.", "A Bader charge is not an oxidation state: in a salt it's usually smaller, and in an alloy it also counts how the atoms share the space.", "Our own script averages the atoms' charges, and gives any maximum of the density on a bond between two like atoms of a non-metal or metalloid to those atoms.", "Electrons between the atoms, as in an electride, count as an atom's unless the density has a maximum there."], "structure": {"cell": {"a": 11.266, "c": 8.511}, "sites": [["Ba", "3a", 0, 0, 0], ["Pd", "18g", 0.3719, 0, 0.5], ["Pd", "18h", 0.0916, 0.9084, 0.3601], ["Si", "18h", 0.1437, 0.8563, 0.6147]], "relaxed_in": "r²SCAN", "starting_structure": "a calculated one from the Alexandria database"}, "values": {"mean_charges_e": {"Ba": 1.4, "Pd": -0.51, "Si": 0.79}, "charges_of_unlike_sites_e": {"Pd1": -0.62, "Pd2": -0.4}, "mean_basin_volumes_Å3": {"Ba": 26.4, "Pd": 18.0, "Si": 11.6}}, "ground_state": {"method": "r²SCAN", "program": "our DFT code", "energy_above_hull_meV_per_atom": 10, "magnetic_order": "none"}, "run_times": {"this_property": ["Our DFT code, r²SCAN single point with Bader charges (19 atoms, 7×7×7 k-mesh): 17 s on 16 vCPUs (AMD EPYC)."]}}